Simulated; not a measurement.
{"formula": "Mg3SnBr8", "space_group": "R-3m", "property": "Mössbauer parameters", "of": {"nucleus": "119Sn"}, "method": {"name": "r²SCAN+rVV10", "program": "dft", "known_error": "In our tests its isomer shifts missed 27 measured ones by 0.12 mm/s on average, and its splittings were typically a quarter off, and too large for tin(II)."}, "notes": ["The parameters are for atoms at rest. Velocities are for the γ ray of 23.87 keV. The splitting has the sign of eQVzz, for the excited level's tabulated quadrupole moment Q of −132 mb (Stone, IAEA, INDC(NDS)-0833, 2021).", "The isomer shift is against CaSnO₃ or SnO₂, from the density at the nucleus by a straight line that is fitted to the measured shifts of 27 sites. How well it ranks similar crystals hasn't been tested.", "Spin–orbit coupling is left out, which can move the gradients at and beside Sn. In our tests it moved some heavy elements' by next to nothing, and Bi's in Bi₂Se₃ by over half.", "The remaining notes are on the crystal's structure and ground state.", "The gap of a halide in r²SCAN+rVV10 is typically 25 to 35% too narrow, by our tests."], "structure": {"cell": {"a": 7.956, "c": 18.833}, "sites": [["Mg", "9d", 0.5, 0, 0.5], ["Sn", "3b", 0, 0, 0.5], ["Br", "6c", 0, 0, 0.2458], ["Br", "18h", 0.1532, 0.8468, 0.0852]], "relaxed_in": "r²SCAN+rVV10", "starting_structure": "a calculated one from the Alexandria database"}, "values": {"sites": {"Sn": {"isomer_shift_mm_per_s": 4.32, "quadrupole_splitting_mm_per_s": -0.2, "Vzz_1e21_V_per_m2": 2.36, "asymmetry": 0.0, "Vzz_axis": "along c"}}}, "ground_state": {"method": "r²SCAN+rVV10", "program": "dft", "energy_above_hull_meV_per_atom": 41, "magnetic_order": "none"}, "notes_on_the_results": {"notes": ["By Löwdin's projections, Sn's valence shell holds 1.98 s and 1.53 p electrons, of which the p orbital along the axis of Vzz holds 0.47 electrons, and the two across it 0.53 each on average. These counts move charge from anions to cations, so they compare only between sites with like neighbours, and to about 0.03 electron. In our tests an imbalance of under 0.2 electron followed the gradient poorly. In a few test crystals an s electron was worth about +3.6 mm/s of shift, and a p electron −0.4.", "The remaining notes are on the crystal's structure and ground state.", "The crystal's relaxation began in space group C2/m with 12 atoms in the primitive cell, and ended within 0.03 Å of the higher symmetry of space group R-3m."]}, "run_times": {"this_property": ["r²SCAN+rVV10 single point with electric field gradients (12 atoms, 5×5×5 k-mesh): 5 s on 16 vCPUs (AMD EPYC).", "r²SCAN+rVV10 single point (12 atoms, 5×5×5 k-mesh): 11 s on 16 vCPUs (Intel Xeon).", "Together these used 4.3 vCPU-minutes."]}}